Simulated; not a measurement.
{"formula": "WO(PO4)", "space_group": "C2/c", "property": "Bader charges", "method": {"name": "r²SCAN+U (U = 3 eV on W), with Bader's analysis of the density", "program": "our DFT code", "known_error": "In our tests on over 100 crystals, our DFT code's and VASP's mean charges of an element differed by 0.01 e in the median, and by about 0.3 e at most, in perchlorates, where our DFT code's match a calculation with all the electrons."}, "notes": ["Sites are numbered by element in the order of the structure's list, and are given only where an element's atoms differ by 0.05 e or more.", "A Bader charge is not an oxidation state: in a salt it's usually smaller, and in an alloy it also counts how the atoms share the space.", "Our own script averages the atoms' charges, and gives any maximum of the density on a bond between two like atoms of a non-metal or metalloid to those atoms.", "The values leave out spin–orbit coupling.", "The remaining notes are on the crystal's structure and ground state.", "The gap in r²SCAN+U may be too narrow, but a U on Mo or W can also open a gap in a crystal that is really a metal.", "The magnetic orders were compared without spin–orbit coupling, which is strong on W, and can change which is lowest.", "r²SCAN+U can choose the wrong magnetic order, or give one to a crystal that really has none.", "A U can give moments to a compound with one d electron that really has none, as it does the metal SrVO₃, and VO₂, whose ions really pair."], "structure": {"cell": {"a": 7.432, "b": 7.314, "c": 7.338, "beta": 120}, "sites": [["W", "4a", 0, 0, 0], ["P", "4e", 0, 0.3824, 0.25], ["O", "4e", 0, 0.9372, 0.25], ["O", "8f", 0.0069, 0.2605, 0.4236], ["O", "8f", 0.1898, 0.4921, 0.8417]], "relaxed_in": "r²SCAN+U (U = 3 eV on W)", "starting_structure": "a calculated one from the Materials Project"}, "values": {"mean_charges_e": {"W": 3.03, "P": 3.91, "O": -1.39}, "charges_of_unlike_sites_e": {"O1": -1.12, "O2": -1.46, "O3": -1.45}, "mean_basin_volumes_Å3": {"W": 9.7, "P": 2.7, "O": 14.8}}, "ground_state": {"method": "r²SCAN+U", "program": "our DFT code", "energy_above_hull_meV_per_atom": 15, "magnetic_order": "antiferromagnetic"}, "notes_on_the_results": {"notes": ["The remaining notes are on the crystal's structure and ground state.", "The crystal's relaxation began in space group P-1 with 14 atoms in the primitive cell, and ended within 0.03 Å of the higher symmetry of space group C2/c.", "The crystal lies 15 meV per atom above another structure of this formula, one from the Materials Project in space group P2_12_12_1."]}, "run_times": {"this_property": ["Our DFT code, r²SCAN+U single point with Bader charges (28 atoms, 5×5×5 k-mesh, spin-polarised): 37 s on 16 vCPUs (AMD EPYC)."]}}